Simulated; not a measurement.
{"property": "how strain changes a hop's barrier", "host": "bcc Mo", "formula": "Mo", "defect": "an interstitial He", "symbol": "He_i", "method": "Plane-wave PAW DFT, in a supercell of 128 sites with 4×4×4 k-points, Methfessel–Paxton smearing of 0.2 eV and the defect's own symmetry, at 0 K and without vibrations, dispersion or spin–orbit coupling. The starts are the lowest form and the highest saddle of the lowest path for long-range travel that a search with elastic bands had found in r²SCAN, without strain and with an older build. PBEsol relaxed the atoms to 0.005 eV/Å without strain, and to 0.01 at each strain of the series. The saddle, to twice those forces, came from a minimum-mode search on 2×2×2 k-points that tested its curvature and order once but not its ends, and was mostly followed by relaxations across that mode and our own Newton steps along it. r²SCAN and RPBE each moved the atoms again, without strain. Each method has its own lattice and elastic constants, and its cutoff's middle is 390 eV in PBEsol, 450 eV in r²SCAN and 390 eV in RPBE. Each relaxed cell was searched for lower electronic states of that symmetry. A strained one starts from the unstrained structure and magnetic order, so another form may come lower under strain. Dipoles come from the stress less the perfect supercell's, averaged over the defect's own symmetry.", "known_error": "This kind missed its check against measurements. The main methods missed five measured migration volumes, all small and four of them in metals, by 93% of their mean size on average, and one in its sign. PBEsol came within 15% on average of ten activation volumes of diffusion in Cu, Ag, Au and Al, but those are mostly the vacancy's formation. Five interstitials' anisotropies at rest in bcc metals came within 4% on average, though four were measured only as one range. No compound or saddle's anisotropy was checked. The k-mesh suits the barrier and the migration volume, in which its error mostly cancels, but is coarse for each state's own relaxation volume and dipole. ", "definitions": "Strain and stress are positive in tension. The conventional cell's a lies along x and its b in the plane of x and y, and tensors are listed as xx, yy, zz, yz, xz and xy. The elastic dipole is minus the formation energy's slope in the strain, with the atoms' chemical potentials fixed. The relaxation volume is that energy's slope in the pressure, where 1 Å³ is 6.24 meV/GPa. It's the crystal's change of volume at a fixed number of sites. An atom's listed neighbours are only its nearest, and may leave out bonds that are over about a tenth longer. The barrier is the saddle's energy over the lowest form's, which needn't lie beside it, and leaves out the defect's formation. The migration dipole is the saddle's less the mean over the lowest form's orientations, and a positive migration volume means that pressure raises the barrier. Under biaxial strain the crystal is a film on the named plane with a free face, and under uniaxial stress a bar along the named direction with free sides, both by linear elasticity. Slopes are for the printed orientation under each equivalent plane or direction. The series takes at each sign the one that lowers the energy most, as if the defect could turn, and does so for the form and the saddle separately, so it gives the easiest copy of this hop, which needn't be enough for long-range travel. The barrier's slopes hold only while a strain splits the lowest form's orientations by less than kT.", "notes": [], "host_crystal": {"space_group": "Im-3m", "a_b_c_Å": {"PBEsol": [3.13, 3.13, 3.13], "r²SCAN": [3.151, 3.151, 3.151], "RPBE": [3.175, 3.175, 3.175]}, "volume_per_atom_Å3": {"PBEsol": 15.33, "r²SCAN": 15.64, "RPBE": 16.0}, "bulk_modulus_GPa": {"PBEsol": 280, "r²SCAN": 272, "RPBE": 249}, "elastic_constants_in_PBEsol_GPa": {"C11": 498, "C12": 171, "C44": 106}}, "lowest_form": {"structure_in_PBEsol": {"point_group_within_0.04_Å": "-42m", "in_words": "One He lies between the sites, with 4 Mo at 1.91 Å.", "nearest_atoms_Å": ["He 0.00 0.00 0.00", "Mo 1.71 0.00 0.86", "Mo -1.71 0.00 0.86", "Mo 0.00 1.71 -0.86", "Mo 0.00 -1.71 -0.86"]}, "Bader_charges_and_volumes_in_PBEsol": "He -0.21 e and 3.4 Å³", "elastic_dipole_eV": {"PBEsol": [10.0, 10.0, 9.7, 0.0, 0.0, 0.0], "r²SCAN": [10.5, 10.5, 10.5, 0.0, 0.0, 0.0], "RPBE": [10.5, 10.5, 10.4, 0.0, 0.0, 0.0]}, "relaxation_volume_Å3": {"PBEsol": 5.6, "r²SCAN": 6.2, "RPBE": 6.7}}, "saddle": {"structure_in_PBEsol": {"point_group_within_0.04_Å": "mm2", "in_words": "One He lies between the sites, with 3 Mo at 1.84 to 1.85 Å.", "nearest_atoms_Å": ["He 0.00 0.00 0.00", "Mo 0.00 -1.30 -1.30", "Mo 1.74 0.45 0.45", "Mo -1.74 0.45 0.45"]}, "Bader_charges_and_volumes_in_PBEsol": "He -0.21 e and 3.4 Å³", "elastic_dipole_eV": {"PBEsol": [11.3, 9.8, 9.8, 1.0, 0.0, 0.0], "r²SCAN": [11.8, 10.4, 10.4, 1.3, 0.0, 0.0], "RPBE": [11.7, 10.4, 10.4, 1.1, 0.0, 0.0]}, "relaxation_volume_Å3": {"PBEsol": 5.9, "r²SCAN": 6.4, "RPBE": 7.0}}, "hop": {"largest_moves_between_its_ends": "He by (0.0, -0.8, 0.8) Å", "barrier_eV": {"PBEsol": 0.07, "r²SCAN": 0.07, "RPBE": 0.06}, "migration_dipole_eV": {"PBEsol": [1.4, -0.1, -0.1, 1.0, 0.0, 0.0], "r²SCAN": [1.3, 0.0, 0.0, 1.3, 0.0, 0.0], "RPBE": [1.2, 0.0, 0.0, 1.1, 0.0, 0.0]}, "migration_volume_Å3": {"PBEsol": 0.2, "r²SCAN": 0.2, "RPBE": 0.2}, "slopes_of_the_barrier": {"meV_per_%_of_biaxial_strain": {"(1 1 0), (1 -1 0), (1 0 -1), (1 0 1)": {"PBEsol": 0, "r²SCAN": 0, "RPBE": 0}, "(0 1 -1)": {"PBEsol": -34, "r²SCAN": -37, "RPBE": -34}, "(0 1 1)": {"PBEsol": 6, "r²SCAN": 11, "RPBE": 9}}, "meV_per_%_of_strain_under_uniaxial_stress": {"[1 0 0]": {"PBEsol": -15, "r²SCAN": -13, "RPBE": -13}, "[0 1 0], [0 0 1]": {"PBEsol": 4, "r²SCAN": 4, "RPBE": 3}}}, "classical_rates_with_an_assumed_prefactor_of_1e13_per_s": {"at_400_°C": "A method's barrier is under 3 kT, so such a rate doesn't apply."}}, "agreement_of_the_methods": "Each of the defect's volumes and slopes has 3 methods. Of the 5 that aren't close to zero, they agree on every sign, and their range is a median 16% of the largest size.", "series_in_PBEsol": {"hydrostatic_pressure": {"volume_change_%": [-1.5, 0.0, 1.5], "pressure_GPa": [4.34, 0.0, -4.06], "lowest_form": {"mean_distance_from_He_to_its_4_nearest_Mo_Å": [1.899, 1.913, 1.928]}, "saddle": {"mean_distance_from_He_to_its_3_nearest_Mo_Å": [1.837, 1.849, 1.861]}, "barrier_eV": [0.073, 0.067, 0.061]}, "biaxial_strain_on_(1 1 0)_unless_another_is_named": {"strain_%": [-2.0, -1.0, 0.0, 1.0, 2.0], "stress_GPa": [-10.17, -4.84, 0.0, 4.36, 8.28], "volume_change_per_unit_strain": 1.09, "lowest_form": {"plane": ["(1 1 0)", "(1 1 0)", null, "(1 0 -1)", "(1 0 -1)"], "mean_distance_from_He_to_its_4_nearest_Mo_Å": [1.898, 1.905, 1.913, 1.925, 1.94]}, "saddle": {"plane": ["(0 1 1)", "(0 1 1)", null, "(0 1 -1)", "(0 1 -1)"], "mean_distance_from_He_to_its_3_nearest_Mo_Å": [1.828, 1.836, 1.849, 1.868, 1.889]}, "barrier_eV": [0.057, 0.063, 0.067, 0.041, 0.023]}, "uniaxial_stress_along_[1 0 0]_unless_another_is_named": {"strain_%": [-1.0, 0.0, 1.0], "stress_GPa": [-4.2, 0.0, 4.0], "volume_change_per_unit_strain": 0.49, "lowest_form": {"direction": ["[0 0 1]", null, "[1 0 0]"], "mean_distance_from_He_to_its_4_nearest_Mo_Å": [1.911, 1.913, 1.92]}, "saddle": {"direction": ["[0 1 0]", null, "[1 0 0]"], "mean_distance_from_He_to_its_3_nearest_Mo_Å": [1.85, 1.849, 1.862]}, "barrier_eV": [0.065, 0.067, 0.055]}}, "run_times": ["PBEsol relaxation and search for lower states of the perfect supercell, in the DFT code (128 atoms): 115 s on 32 vCPUs (AMD EPYC).", "PBEsol relaxation and search for lower states, in the DFT code (129 atoms): 387 s on 32 vCPUs (AMD EPYC).", "PBEsol relaxations and searches for lower states under strain of the perfect supercell, in the DFT code, 8 runs (128 atoms): 146 to 1,372 s each on 32 vCPUs (AMD EPYC, Intel Xeon).", "PBEsol relaxations and searches for lower states under strain, in the DFT code, 3 runs (129 atoms): 823 to 2,689 s each on 32 vCPUs (AMD EPYC, Intel Xeon).", "PBEsol saddle search, in the DFT code (129 atoms): 544 s on 32 vCPUs (AMD EPYC).", "PBEsol saddle search and search for lower states, in the DFT code (129 atoms): 895 s on 32 vCPUs (Intel Xeon).", "PBEsol saddle searches and searches for lower states under strain, in the DFT code, 3 runs (129 atoms): 1,333 to 2,654 s each on 32 vCPUs (AMD EPYC, Intel Xeon).", "r²SCAN relaxation and search for lower states of the perfect supercell, in the DFT code (128 atoms): 70 s on 32 vCPUs (AMD EPYC).", "r²SCAN relaxation and search for lower states, in the DFT code (129 atoms): 333 s on 32 vCPUs (AMD EPYC).", "r²SCAN saddle search and search for lower states, in the DFT code (129 atoms): 672 s on 32 vCPUs (Intel Xeon).", "RPBE relaxation and search for lower states of the perfect supercell, in the DFT code (128 atoms): 49 s on 32 vCPUs (AMD EPYC).", "RPBE relaxation and search for lower states, in the DFT code (129 atoms): 787 s on 32 vCPUs (Intel Xeon).", "RPBE saddle search and search for lower states, in the DFT code (129 atoms): 369 s on 32 vCPUs (Intel Xeon)."]}